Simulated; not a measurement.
{"formula": "SiSeS", "space_group": "Ima2", "property": "Seebeck coefficient against doping and temperature", "of": {"carriers": "holes"}, "method": {"name": "Boltzmann equation at a constant relaxation time, on HSE06's bands with spin–orbit coupling, as our own script fitted them to its levels and r²SCAN's", "program": "The DFT code and BoltzTraP2 26.3.1", "known_error": "In our only tests with gaps over 1 eV in r²SCAN, on three oxides and TiCoSb, whose gaps reach 2.2 eV, it fell short of all 14 measured coefficients, typically by a third."}, "notes": ["BoltzTraP2 interpolated the bands from 186 k-points that symmetry leaves distinct, and misses further points near the edges by about 1 meV.", "Each mass is that of one parabolic band with as many holes and the same conductivity or Seebeck coefficient.", "The values without an axis are for grains of all orientations side by side.", "While one sign of carrier conducts, the coefficient depends on how the relaxation time changes with energy, and not on its length. The second set of values has scattering in proportion to the density of states, which in doped crystals missed measurements by more, nearly always falling short, and sometimes had the wrong sign.", "The highest power factor is sought among the dopings of 10¹⁷ to 10²¹ per cm³ that give the coefficient the carriers' own sign, and leave the Fermi level within 0.5 eV of the gap.", "Doping only moves the Fermi level in the static crystal's bands, which is crude at 10²¹ per cm³. Phonon drag and polarons are left out, and whether the crystal can be so doped or so heated isn't calculated.", "The remaining notes are on the crystal's structure and ground state.", "The gap in r²SCAN+rVV10 is typically 20 to 30% too narrow, by our tests."], "values": {"net_doping_per_cm3": [1e+18, 1e+19, 1e+20, 1e+21], "seebeck_coefficient_microvolt_per_K": {"300 K": [634, 437, 248, 86], "600 K": [720, 522, 325, 136], "900 K": [756, 558, 360, 163]}, "seebeck_coefficient_with_scattering_by_density_of_states_microvolt_per_K": {"300 K": [548, 352, 177, 71], "600 K": [672, 475, 282, 118], "900 K": [725, 527, 331, 145]}, "seebeck_coefficient_by_axis_microvolt_per_K": {"a": {"300 K": [645, 448, 257, 91], "600 K": [729, 530, 333, 142], "900 K": [763, 564, 366, 168]}, "b": {"300 K": [631, 434, 244, 78], "600 K": [711, 513, 316, 125], "900 K": [746, 548, 349, 152]}, "c": {"300 K": [594, 396, 209, 81], "600 K": [701, 503, 308, 139], "900 K": [752, 554, 357, 169]}}, "conductivity_over_relaxation_time_1e18_per_ohm_m_s": {"300 K": [0.015, 0.15, 1.4, 13], "600 K": [0.013, 0.13, 1.3, 12], "900 K": [0.012, 0.12, 1.2, 11]}, "conductivity_over_relaxation_time_by_axis_1e18_per_ohm_m_s": {"a": {"300 K": [0.023, 0.23, 2.3, 23], "600 K": [0.022, 0.22, 2.2, 22], "900 K": [0.021, 0.21, 2.1, 21]}, "b": {"300 K": [0.016, 0.16, 1.6, 14], "600 K": [0.014, 0.14, 1.4, 12], "900 K": [0.012, 0.12, 1.2, 11]}, "c": {"300 K": [0.0048, 0.048, 0.43, 2.7], "600 K": [0.0034, 0.034, 0.33, 2.8], "900 K": [0.003, 0.03, 0.29, 2.7]}}, "fermi_level_below_the_valence_band_top_eV": {"300 K": [-0.12, -0.06, 0.01, 0.11], "600 K": [-0.3, -0.18, -0.06, 0.1], "900 K": [-0.5, -0.32, -0.14, 0.07]}, "conductivity_mass_in_electron_masses": {"300 K": [1.9, 1.9, 2.0, 2.2], "600 K": [2.1, 2.1, 2.1, 2.3], "900 K": [2.3, 2.3, 2.3, 2.5]}, "seebeck_mass_in_electron_masses": {"300 K": [3.0, 3.0, 3.1, 3.0], "600 K": [2.9, 2.9, 2.9, 2.7], "900 K": [2.6, 2.6, 2.5, 2.3]}, "highest_power_factor_over_relaxation_time_1e10_W_per_m_K2_s": {"300 K": 12, "600 K": 24, "900 K": 31}, "doping_at_that_power_factor_per_cm3": {"300 K": 4e+20, "600 K": 7e+20, "900 K": 8e+20}, "seebeck_coefficient_at_that_power_factor_microvolt_per_K": {"300 K": 144, "600 K": 166, "900 K": 180}, "gap_of_these_bands_eV": 3.19}, "structure": {"cell": {"a": 5.672, "b": 5.731, "c": 9.7}, "sites": [["Si", "4a", 0, 0, 0], ["Se", "4b", 0.25, 0.2289, 0.1238], ["S", "4b", 0.25, 0.6974, 0.383]], "relaxed_in": "r²SCAN+rVV10", "starting_structure": "a calculated one from the Open Quantum Materials Database"}, "ground_state": {"method": "r²SCAN+rVV10", "program": "dft", "energy_above_hull_meV_per_atom": 15, "magnetic_order": "none"}, "notes_on_the_results": {"notes": ["The bands are r²SCAN's, corrected by a fit to HSE06's own levels at 59 k-points. Near the edges the fit misses a point that is left out of it by about 2 meV, on average.", "The bands have a gap of 3.19 eV, against a gap of 2.55 eV in r²SCAN with spin–orbit coupling.", "Within 0.3 eV of their top, the valence bands have maxima at a point near k = (0, 0.57, 0.01) (2 valleys, in one spin–orbit branch) and at a point near k = (0, 0.57, 0.01) (2 valleys, in one spin–orbit branch, 0.03 eV lower). Here k is in the reciprocal axes of the conventional cell. Valleys with a barrier of under 15 meV between them count as one. Where the coupling parts the spins, a valley that is named for a point may lie beside it."]}, "run_times": {"this_property": ["r²SCAN single point, 2 runs (6 atoms): 5 s (72 k-points) and 15 s (245 k-points) on 4 vCPUs (AMD EPYC).", "r²SCAN single point with band energies, 2 runs (6 atoms, 72 k-points): 11 s (bands at 11 k-points) and 18 s (bands at 78 k-points) on 4 vCPUs (AMD EPYC).", "r²SCAN+SOC single point with band energies, 3 runs (6 atoms, 72 k-points): from 7 s (bands at 48 k-points) to 32 s (bands at 147 k-points) on 16 vCPUs, summing to 59 s.", "r²SCAN+SOC single point with band energies (6 atoms, 72 k-points, bands at 11 k-points): 25 s on 4 vCPUs (Intel Xeon).", "Gaussian-process model of a hybrid's correction to the bands, 3 runs: 1 s each on 4 vCPUs (AMD EPYC), summing to 3 s.", "HSE06+SOC single point with band energies, 2 runs (6 atoms, 32 k-points, light settings): 72 s (bands at 28 k-points) and 1.8 min (bands at 20 k-points) on 16 vCPUs (Intel Xeon).", "BoltzTraP2, band interpolation and Boltzmann transport (6 atoms, 12 bands, 186 irreducible k-points): 6 s on 4 vCPUs (AMD EPYC).", "BoltzTraP2, band interpolation and search for valleys (6 atoms, 12 bands, 186 irreducible k-points): 2 s on 4 vCPUs (AMD EPYC).", "Together these used 69 vCPU-minutes."]}}